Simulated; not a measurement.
{"formula": "BaSn2O3", "space_group": "Pca2_1", "property": "orbital make-up of the electronic states", "method": {"name": "r²SCAN+rVV10, with Löwdin's projections of the states", "program": "our DFT code", "known_error": "In our tests on 61 crystals, our DFT code and VASP agreed within 0.05 eV on a centre and 1 point on a share nine times in ten, but another choice of orbitals often changes a share by 10 to 60% of itself, and typically moves a centre by 0.1 eV, or by 0.3 for an early metal's d and 0.7 for a metal's p."}, "notes": ["Our DFT code projects the states on free atoms' orbitals, made orthogonal by Löwdin's method, and our own script averages over energy, so counts and shares are approximate.", "A shell's centre is the mean energy of the middle 80% of its filled states, over all its element's atoms, and its marks are the means around their 10% and 90% points. Its count includes its share of the bonds, so a formally empty shell has one too.", "What a shell has below the lowest energy that is counted, as in the 2s bands of N, O and F, is left out, so its count can be short.", "Energies are from the valence-band top, and states are counted down to −12 eV, or −17 for Ba 5p and Sn 5s. A shell may have gaps between its marks, so its centre is a mean and needn't be a level. Weight in a distant band can pull a mark far out, and the centre too.", "The shares of the highest filled and the lowest empty state are means over any states that are degenerate with them. Those within 0.3 eV can differ, since a flatter band nearby can outweigh that state.", "The rest of the states lies in shells that aren't named, such as most elements' outer s, or in no orbital, as between the atoms. Most metals' empty p shells aren't projected on, so their neighbours' counts and shares take in part of that weight.", "The empty d shell of Ba is projected on for the shares, and not for the counts.", "The d shell of Ba is wide enough to take in part of the neighbours' states, so its weight in the filled states can be too high.", "These states are calculated without spin–orbit coupling, which would split Ba 5p and Sn 5p.", "The remaining notes are on the crystal's structure and ground state.", "The gap in r²SCAN+rVV10 is typically 20 to 30% too narrow, by our tests."], "caution": "The crystal's structure or ground state is in some doubt; see the notes after the results.", "structure": {"cell": {"a": 9.573, "b": 8.54, "c": 5.75}, "sites": [["Ba", "4a", 0.0877, 0.1198, 0], ["Sn", "4a", 0.1219, 0.408, 0.5227], ["Sn", "4a", 0.1912, 0.7352, 0.9356], ["O", "4a", -0.005, 0.8115, 1.0307], ["O", "4a", 0.2033, 0.8937, 0.6569], ["O", "4a", 0.2586, 0.309, 0.7599]], "relaxed_in": "r²SCAN+rVV10", "starting_structure": "a calculated one from the Open Quantum Materials Database"}, "values": {"filled_shells": {"Ba 5p": {"electrons_per_atom": 5.9, "centre_eV": -12.5, "lower_mark_eV": -12.7, "upper_mark_eV": -11.8}, "Sn 5s": {"electrons_per_atom": 1.4, "centre_eV": -5.18, "lower_mark_eV": -7.9, "upper_mark_eV": -0.4}, "Sn 5p": {"electrons_per_atom": 1.4, "centre_eV": -3.56, "lower_mark_eV": -6.2, "upper_mark_eV": -0.8}, "O 2p": {"electrons_per_atom": 5.1, "centre_eV": -3.55, "lower_mark_eV": -6.1, "upper_mark_eV": -2.0}}, "shares_within_0.3_eV_of_the_valence_band_top_percent": {"Sn 5s": 43, "O 2p": 28, "Sn 5p": 24, "Ba 5d": 2, "the rest": 3}, "shares_within_0.3_eV_of_the_conduction_band_bottom_percent": {"Sn 5p": 56, "O 2p": 21, "Ba 5d": 6, "Sn 5s": 5, "the rest": 13}, "shares_of_the_highest_filled_state_percent": {"Sn 5s": 44, "O 2p": 29, "Sn 5p": 23, "Ba 5d": 1, "the rest": 3}, "shares_of_the_lowest_empty_state_percent": {"Sn 5p": 53, "O 2p": 16, "Ba 5d": 12, "Sn 5s": 6, "the rest": 14}}, "ground_state": {"method": "r²SCAN+rVV10", "program": "our DFT code", "energy_above_hull_meV_per_atom": 140, "magnetic_order": "none"}, "notes_on_the_results": {"notes": ["The highest energy at which Ba 5p holds most of the states is −12.17 eV, and the next band begins 3.85 eV above that.", "The remaining notes are on the crystal's structure and ground state.", "The crystal's relaxation moved far from the starting structure.", "Another structure of this formula, one from OQMD in space group C2/c, lies 28 meV per atom below the crystal."]}, "run_times": {"this_property": ["Our DFT code, r²SCAN+rVV10 single point with density of states, 2 runs (24 atoms, 45 k-points, 420-point k-mesh for the density of states): 73 to 88 s each on 16 vCPUs (AMD EPYC).", "Of these, the runs added for the analysis of the shells (methods run: r²SCAN+rVV10) used 19 vCPU-minutes.", "Of these, the runs added for the analysis of the band edges (methods run: r²SCAN+rVV10) used 23 vCPU-minutes.", "A calculation may also rest on runs that weren't added for it."]}}